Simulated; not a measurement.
{"formula": "NiS", "space_group": "P6_3/m", "property": "band gap", "method": {"name": "HSE06, without phonons or spin–orbit coupling", "program": "dft", "known_error": "In our tests HSE06 closed several narrow gaps, of up to 0.3 eV, and an optical one of 0.75 eV. A zero can also be false where the real crystal has a lower symmetry."}, "notes": ["The calculation keeps the crystal's symmetry, so it could miss a gap that needs orbitals or charges to order, or atoms to pair."], "structure": {"cell": {"a": 8.347, "c": 3.616}, "sites": [["Ni", "6h", 0.0465, 0.423, 0.25], ["S", "6h", 0.1126, 0.7084, 0.25]], "relaxed_in": "r²SCAN", "starting_structure": "a calculated one from the Alexandria database"}, "values": {"band_gap_eV": 0.0}, "measured": ["Measured on NiS (hexagonal NiAs-type, low-temperature phase, P63/mmc): band gap 0.15 eV (single crystal, optical reflectivity)."], "ground_state": {"method": "r²SCAN", "program": "dft", "energy_above_hull_meV_per_atom": 54, "band_gap_eV": 0.0, "magnetic_order": "none"}, "notes_on_the_results": {"notes": ["The remaining notes are on the crystal's structure and ground state.", "The crystal lies 54 meV per atom above another structure of this formula, a measured one (COD 9009240) in space group P6_3/mmc."]}, "run_times": {"this_property": ["HSE06 single point with band energies (12 atoms, 128 k-points, bands at 5 k-points): 68 s on 16 vCPUs (AMD EPYC).", "HSE06 single point (12 atoms, 128 k-points): 23 s on 16 vCPUs (AMD EPYC).", "Together these used 24 vCPU-minutes."]}}